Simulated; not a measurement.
{"formula": "Ba2Bi3Sb2", "space_group": "C2/m", "property": "electric field gradients and quadrupole couplings", "method": {"name": "r²SCAN+rVV10", "program": "dft", "known_error": "In our tests on 74 crystals, 83 quadrupole couplings of various elements lay typically 10% from the measured ones, and within 25% four times in five, though small ones can be far off."}, "notes": ["The gradients are for atoms at rest. Vzz is the tensor's principal value of largest size. A coupling is the size of eQVzz/h, for the isotope's tabulated quadrupole moment Q (Stone, IAEA, INDC(NDS)-0833, 2021, and for Bi arXiv:2503.19488). A site's number counts its element's sites in the structure's order. The gradients are calculated with harder PAW data than usual, which can change the gradients at elements other than Bi by about a tenth.", "Spin–orbit coupling is left out, which can move the gradients at and beside Bi and Sb. In our tests it moved some heavy elements' by next to nothing, and Bi's in Bi₂Se₃ by over half."], "caution": "Some of these results are doubtful; see the notes after them.", "structure": {"cell": {"a": 12.408, "b": 5.464, "c": 7.546, "beta": 98.99}, "sites": [["Ba", "4i", 0.3708, 0, 0.2119], ["Bi", "2a", 0, 0, 0], ["Bi", "4i", 0.118, 0, 0.4205], ["Sb", "4i", 0.3349, 0, 0.7298]], "relaxed_in": "r²SCAN+rVV10", "starting_structure": "a calculated one from the Alexandria database"}, "values": {"sites": {"Ba": {"Vzz_1e21_V_per_m2": -4.72, "asymmetry": 0.51, "isotope": "137Ba", "quadrupole_coupling_size_MHz": 26.9, "highest_NQR_line_MHz": 14.0}, "Bi1": {"Vzz_1e21_V_per_m2": 97.9, "asymmetry": 0.52, "Vzz_axis": "towards a neighbouring Bi", "isotope": "209Bi", "quadrupole_coupling_size_MHz": 999, "highest_NQR_line_MHz": 163}, "Bi2": {"Vzz_1e21_V_per_m2": -30.4, "asymmetry": 0.47, "Vzz_axis": "at 64° to its shortest bond (to Sb)", "isotope": "209Bi", "quadrupole_coupling_size_MHz": 310, "highest_NQR_line_MHz": 50.8}, "Sb": {"Vzz_1e21_V_per_m2": -25.1, "asymmetry": 0.87, "isotope": "121Sb", "quadrupole_coupling_size_MHz": 330, "highest_NQR_line_MHz": 89.1}}}, "ground_state": {"method": "r²SCAN+rVV10", "program": "dft", "energy_above_hull_meV_per_atom": 104, "magnetic_order": "none"}, "notes_on_the_results": {"notes": ["By Löwdin's projections, Bi1's p orbital along the axis of Vzz holds 0.86 electrons, and the two across it 1.30 each on average; Bi2's p orbital along the axis of Vzz holds 1.12 electrons, and the two across it 0.99 each on average. These counts move charge from anions to cations, so they compare only between sites with like neighbours, and to about 0.03 electron. In our tests such counts followed large changes of a gradient, but not always those of about 10%.", "At Ba and Sb, a coarser mesh of k-points may change the gradient by up to a quarter, or by 0.04 × 10²¹ V/m² where it is small.", "Where the asymmetry is near 1, Vzz's sign and axis say little."]}, "run_times": {"this_property": ["r²SCAN+rVV10 single point with electric field gradients, 2 runs (7 atoms, 800 eV cutoff): 44 s (900 k-points) and 2.2 min (1,728 k-points) on 16 vCPUs.", "r²SCAN+rVV10 single point (7 atoms, 384 k-points): 19 s on 16 vCPUs (Intel Xeon).", "Together these used 53 vCPU-minutes."]}}